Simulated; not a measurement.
{"formula": "NaLiFeI5", "space_group": "C2/c", "property": "magnetic ground state among collinear orders", "method": {"name": "r²SCAN+U+rVV10 (U = 2.5 eV on Fe)", "program": "dft", "known_error": "On oxides and halides with a U in our tests, it told rightly whether a magnet has a net moment or is an antiferromagnet in 158 of 184, missed measured ordered moments by 0.3 μB on average, and gave an order to 10 of 11 that really have none. Its competing phases and elements may have used any of our builds. Put on one zero, their energies agreed within 0.13 meV per atom in nine of ten, but about one magnetic run in fifty ended in another state."}, "notes": ["The moments are spins alone, and a site's is that within a sphere whose radius is about 0.4 of its atom's shortest bond.", "A label such as I2 counts that element's sites, in the structure's order.", "The values with spin–orbit coupling rest on a further run, with no atom moved and the spins started along c. All the others leave it out.", "In our tests on five chlorides and bromides, the gap in r²SCAN with a U was up to 1.5 eV too narrow."], "caution": "Some of these results are doubtful; see the notes after them.", "structure": {"cell": {"a": 10.221, "b": 12.325, "c": 10.092, "beta": 112.29}, "sites": [["Na", "4e", 0, 0.3336, 0.25], ["Li", "4a", 0, 0, 0], ["Fe", "4e", 0, 0.6644, 0.25], ["I", "4e", 0, 0.0848, 0.25], ["I", "8f", 0.1351, 0.2192, 0.6352], ["I", "8f", 0.1736, 0.4561, 0.9463]], "relaxed_in": "r²SCAN+U+rVV10 (U = 2.5 eV on Fe)", "starting_structure": "a calculated one from the Alexandria database"}, "values": {"magnetic_order": "antiferromagnetic", "kind_of_order_is_decided_in_this_method": true, "net_moment_μB_per_formula_unit": 0.0, "site_moments_μB": {"Fe": [3.81, -3.81], "I2": [0.11, -0.11], "I3": [0.11, -0.11]}, "with_spin_orbit": {"sizes_of_spin_moments_μB": {"Fe": 3.79}}, "without_it_on_the_same_k_points": {"sizes_of_spin_moments_μB": {"Fe": 3.81}}, "list_of_orders": [{"order": "the ground state's order (spins opposed in all of the Fe–Fe pairs at 6.03 Å and none at 6.48 Å)", "energy_meV_per_magnetic_atom": -14.5}, {"order": "spins opposed in none of the Fe–Fe pairs at 6.03 Å and all at 6.48 Å", "energy_meV_per_magnetic_atom": -13.5}, {"order": "spins opposed in half of the Fe–Fe pairs at 6.03 Å and half at 6.48 Å", "energy_meV_per_magnetic_atom": -13.0}, {"order": "spins opposed in half of the Fe–Fe pairs at 6.03 Å and none at 6.48 Å", "energy_meV_per_magnetic_atom": -10.4}, {"order": "parallel spins", "energy_meV_per_magnetic_atom": 0}]}, "ground_state": {"method": "r²SCAN+U+rVV10", "program": "dft", "energy_above_hull_meV_per_atom": 96}, "notes_on_the_results": {"notes": ["By their coarse meshes of k-points, the list's energies can be several meV off.", "Spins are opposed in all of the Fe–Fe pairs at 6.04 Å and in none at 6.47 Å. The spins form alternating (100) layers, 4.7 Å apart. With its spins parallel, the net moment is 5.00 μB per formula unit, which counts the spin outside the spheres too.", "This is the lowest state found from ten collinear starts. The list's distances and energies, per Fe, are from rougher runs with fewer k-points, on the structure relaxed from parallel spins. With the two compared states relaxed and with the full k-points, this state lies 14.5 meV per Fe below parallel spins. The list leaves out further states, from −9.1 up."]}}